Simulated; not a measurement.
{"formula": "Ni9Sb2As", "space_group": "P4/mmm", "property": "Mössbauer parameters", "of": {"nucleus": "121Sb"}, "method": {"name": "r²SCAN", "program": "dft", "known_error": "In our tests its isomer shifts missed 16 measured ones by 0.5 mm/s on average, and its quadrupole couplings missed 83 measured ones of various elements, three of them Sb's, by 10% in the median."}, "notes": ["The parameters are for atoms at rest. Velocities are for the γ ray of 37.13 keV. The coupling is eQVzz, for the ground level's tabulated quadrupole moment Q of −543 mb (Stone, IAEA, INDC(NDS)-0833, 2021).", "The hyperfine field rests on the calculated magnetic order, leaves out its orbital and dipolar parts, and isn't given as a value. At Sb in Pd₂MnSb it was 15% too large (Phys. Rev. C 13, OSTI 7362589).", "The isomer shift is against InSb, from the density at the nucleus by a straight line that is fitted to the measured shifts of 16 sites. In our tests that line put InSb itself at +0.47 mm/s, and not at zero. How well it ranks similar crystals hasn't been tested.", "Spin–orbit coupling is left out, which can move the gradients at and beside Sb. In our tests it moved some heavy elements' by next to nothing, and Bi's in Bi₂Se₃ by over half.", "The gradients are those of the magnetic state, whose order, uneven filling of the orbitals or slight distortion can give a site a gradient or an asymmetry that the structure's symmetry forbids."], "caution": "The crystal's structure or ground state is in some doubt; see the notes after the results.", "values": {"sites": {"Sb": {"isomer_shift_mm_per_s": 3.02, "quadrupole_coupling_mm_per_s": -0.25, "Vzz_1e21_V_per_m2": 0.57, "asymmetry": 0, "Vzz_axis": "along c", "contact_hyperfine_field_T": null}}}, "structure": {"cell": {"a": 3.657, "c": 10.888}, "sites": [["Ni", "1a", 0, 0, 0], ["Ni", "2e", 0, 0.5, 0.5], ["Ni", "2g", 0, 0, 0.3273], ["Ni", "4i", 0, 0.5, 0.1564], ["Sb", "2h", 0.5, 0.5, 0.3292], ["As", "1c", 0.5, 0.5, 0]], "relaxed_in": "r²SCAN", "starting_structure": "a calculated one from the Alexandria database"}, "ground_state": {"method": "r²SCAN", "program": "dft", "energy_above_hull_meV_per_atom": 59, "magnetic_order": "ferromagnetic", "kind_of_order_is_decided_in_this_method": false}, "notes_on_the_results": {"notes": ["At Sb the calculation gives a contact hyperfine field of +3.8 T, counted as positive along the crystal's net spin moment.", "By Löwdin's projections, Sb's valence shell holds 1.61 s and 3.60 p electrons, of which the p orbital along the axis of Vzz holds 1.20 electrons, and the two across it 1.20 each on average. These counts move charge from anions to cations, so they compare only between sites with like neighbours, and to about 0.03 electron. In our tests an imbalance of under 0.2 electron followed the gradient poorly. In a few test crystals an s electron was worth about −19 mm/s of shift, and a p electron +1.", "The remaining notes are on the crystal's structure and ground state.", "The magnetic order is undecided, since the lowest states are too close to rank with confidence. DFT often gives a metal weak moments that the real one lacks, so this one's may not be real."]}, "run_times": {"this_property": ["r²SCAN single point with electric field gradients, 2 runs (12 atoms, spin-polarised): 55 s (588 k-points) and 3.1 min (1,296 k-points) on 16 vCPUs.", "r²SCAN single point (12 atoms, 588 k-points, spin-polarised): 58 s on 16 vCPUs (AMD EPYC).", "Together these used 79 vCPU-minutes."]}}